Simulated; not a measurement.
{"formula": "BaFe2As2", "space_group": "I4/mmm", "property": "vacancy", "of": {"defect": "Fe vacancy", "charge": 0}, "method": {"name": "r²SCAN supercell, relaxed in a fixed cell", "program": "dft", "known_error": "In 25 pure metals the vacancy's energy was 0.3 eV from the measured one on average and up to 1.1 eV off; no alloy or metallic compound was checked, and of magnetic compounds only two oxides, whose O vacancies were 0.3 and 0.9 eV too high."}, "notes": ["It is in an antiferromagnetic supercell of 60 atoms that repeats every 11.2 Å.", "In the compound the chemical potential of Fe is at most its element's, and wherever it is lower, the vacancy costs less by as much.", "The remaining notes are on the crystal's structure and ground state.", "In square sheets of Fe in tetrahedra, r²SCAN gives moments that are too large, and often a gap. Real crystals with such sheets are mostly metals, with smaller moments or, as in FeSe and LiFeAs, no magnetic order.", "r²SCAN can give a metal moments that are too large, or that the real one lacks, and can choose the wrong order."], "caution": "The crystal's structure or ground state is in some doubt; see the notes after the results.", "structure": {"cell": {"a": 4.039, "c": 13.194}, "sites": [["Ba", "2a", 0, 0, 0], ["Fe", "4d", 0, 0.5, 0.25], ["As", "4e", 0, 0, 0.3546]], "relaxed_in": "r²SCAN", "starting_structure": "a measured one from the Crystallography Open Database"}, "values": {"formation_energy_with_its_atom_put_in_its_element_eV": 0.76, "the_same_with_no_atom_moved_eV": 0.84, "element_as": "ferromagnetic bcc Fe (space group Im-3m)", "change_of_net_moment_muB": 3.0}, "ground_state": {"method": "r²SCAN", "program": "dft", "energy_above_hull_meV_per_atom": 0, "magnetic_order": "antiferromagnetic"}, "notes_on_the_results": {"notes": ["Relaxing moves the nearest atoms: 4 As by under 0.01 Å; 4 Fe by under 0.01 Å on average.", "A learned potential (PET-OMat) gave DFT its first guess. It also pushed the atoms around this vacancy to look for other minima, and the lowest that it reached in that way led DFT to the same energy as another starting structure.", "The remaining notes are on the crystal's structure and ground state.", "Its volume ends 5% larger than in the measured structure from which it began, which is beyond the usual error.", "In its magnetic order, a distortion strains the crystal by up to 2.2%, which is averaged out in the structure that is given."]}, "run_times": {"this_property": ["The learned potential PET-OMat, relaxations of a supercell with a vacancy (59 atoms, 1 defect position): 31 s on 16 vCPUs (AMD EPYC).", "r²SCAN relaxation in a fixed cell, 3 runs (16 k-points, spin-polarised): from 64 s (59 atoms, 5 steps) to 5.9 min (59 atoms, 6 steps) on 16 vCPUs, summing to 8.3 min.", "r²SCAN single point, 3 runs (spin-polarised): from 17 s (10 atoms, 768 k-points) to 6.1 min (59 atoms, 128 k-points) on 16 vCPUs, summing to 6.9 min.", "r²SCAN single point (10 atoms, 96 k-points, spin-polarised): 17 s on 4 vCPUs (Intel Xeon).", "Together these used 4.2 vCPU-hours.", "Its runs, timed or not, include those on the perfect crystal, but not any shared ones behind its element's energy."]}}